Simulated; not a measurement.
{"formula": "Ag2ZrSe3", "space_group": "P1", "property": "electric field gradients and quadrupole couplings", "method": {"name": "r²SCAN", "program": "dft", "known_error": "In our tests on 74 crystals, 83 quadrupole couplings of various elements lay typically 10% from the measured ones, and within 25% four times in five, though small ones can be far off."}, "notes": ["The gradients are for atoms at rest. Vzz is the tensor's principal value of largest size. A coupling is the size of eQVzz/h, for the isotope's tabulated quadrupole moment Q (Stone, IAEA, INDC(NDS)-0833, 2021). A site's number counts its element's sites in the structure's order.", "The remaining notes are on the crystal's structure and ground state.", "r²SCAN puts Cu's and Ag's filled d levels too high, so such a compound's gap is typically 0.6 to 1.1 eV too narrow, and can close."], "caution": "Some of these results are doubtful; see the notes after them.", "values": {"sites": {"Ag1": {"Vzz_1e21_V_per_m2": -11.6, "asymmetry": 0.23}, "Ag2": {"Vzz_1e21_V_per_m2": -5.72, "asymmetry": 0.94}, "Ag3": {"Vzz_1e21_V_per_m2": -9.8, "asymmetry": 0.49}, "Ag4": {"Vzz_1e21_V_per_m2": 3.8, "asymmetry": 0.73}, "Zr1": {"Vzz_1e21_V_per_m2": 1.8, "asymmetry": 0.84, "Vzz_axis": "at 46° to its shortest bond (to Se)", "isotope": "91Zr", "quadrupole_coupling_size_MHz": 7.65, "highest_NQR_line_MHz": 2.08}, "Zr2": {"Vzz_1e21_V_per_m2": 2.26, "asymmetry": 0.35, "Vzz_axis": "at 40° to its shortest bond (to Se)", "isotope": "91Zr", "quadrupole_coupling_size_MHz": 9.63, "highest_NQR_line_MHz": 2.82}, "Se1": {"Vzz_1e21_V_per_m2": 8.14, "asymmetry": 0.14}, "Se2": {"Vzz_1e21_V_per_m2": -5.79, "asymmetry": 0.43}, "Se3": {"Vzz_1e21_V_per_m2": 7.38, "asymmetry": 0.97}, "Se4": {"Vzz_1e21_V_per_m2": 10.7, "asymmetry": 0.56}, "Se5": {"Vzz_1e21_V_per_m2": 6.3, "asymmetry": 0.88}, "Se6": {"Vzz_1e21_V_per_m2": 8.42, "asymmetry": 0.86}}}, "structure": {"cell": {"a": 6.823, "b": 6.892, "c": 6.92, "alpha": 60.69, "beta": 84.56, "gamma": 77.13}, "sites": [["Ag", "1a", 0, 0, 0], ["Ag", "1a", 0.0149, 0.2776, 0.4744], ["Ag", "1a", 0.0647, 0.67, 0.5251], ["Ag", "1a", 0.1977, 0.5404, 0.9942], ["Zr", "1a", 0.5509, 0.7915, 0.3561], ["Zr", "1a", 0.5899, 0.1037, 0.7029], ["Se", "1a", 0.3153, 0.8906, 0.6396], ["Se", "1a", 0.3217, 0.137, 0.0111], ["Se", "1a", 0.3599, 0.4833, 0.3625], ["Se", "1a", 0.7516, 0.4156, 0.7131], ["Se", "1a", 0.7848, 0.0509, 0.3704], ["Se", "1a", 0.7858, 0.7203, 0.0311]], "relaxed_in": "r²SCAN", "starting_structure": "a calculated one from the Alexandria database"}, "ground_state": {"method": "r²SCAN", "program": "dft", "energy_above_hull_meV_per_atom": 48, "magnetic_order": "none"}, "notes_on_the_results": {"notes": ["Where the asymmetry is near 1, Vzz's sign and axis say little."]}, "run_times": {"this_property": ["r²SCAN single point with electric field gradients (12 atoms, 180 k-points): 24 s on 16 vCPUs (AMD EPYC)."]}}